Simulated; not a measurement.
{"formula": "NaBaPdH3", "space_group": "P6_3/mmc", "property": "surface energy and band edges", "of": {"face": "(1 0 -1 1)", "termination": "half a plane of Na, with BaH at 0.34 Å beneath it as cut"}, "method": {"name": "r²SCAN on a slab, with HSE06 for the band edges that are marked so", "program": "dft", "known_error": "In our tests on ten faces, ionisation energies were on average 0.4 eV off in HSE06 and 0.8 in r²SCAN, and up to 1.1 and 1.7 too low (MgO), and seven faces' affinities 0.3 and 0.4 eV off on average, and up to 0.9 and 1.2; the surface energy is untested."}, "notes": ["The band edges are the crystal's own, and leave out the face's states in the gap.", "The cut leaves half of one plane on each side, and a face that ends in a whole plane can have very different values.", "The slab is bare and stoichiometric. A learned potential (PET-OMat) chose its cut and starting positions, from which r²SCAN relaxed it, with its middle held. A reconstruction may have been missed.", "The remaining notes are on the crystal's structure and ground state.", "The gap in r²SCAN is typically 20 to 30% too narrow, by our tests."], "caution": "Some of these results are doubtful; see the notes after them.", "values": {"surface_energy_J_per_m2": 0.61, "ionisation_energy_eV": 2.61, "electron_affinity_eV": 0.77, "ionisation_energy_hse06_eV": 2.94, "electron_affinity_hse06_eV": 0.59, "gap_at_face_eV": 1.52, "empty_surface_states_below_conduction_bottom_eV": 0.32, "tensile_surface_stress_averaged_over_directions_N_per_m": 0.4, "outer_atoms_move_out_from_slab_middle_A": {"Na": -0.35}}, "structure": {"cell": {"a": 6.066, "c": 6.055}, "sites": [["Na", "2a", 0, 0, 0], ["Ba", "2c", "1/3", "2/3", 0.25], ["Pd", "2d", "1/3", "2/3", 0.75], ["H", "6h", 0.8312, 0.6624, 0.25]], "relaxed_in": "r²SCAN", "starting_structure": "a calculated one from the Materials Project", "slab": {"atoms": 120, "thickness_A": 19.8, "surface_cell": {"a": 8.57, "b": 12.13, "gamma": 110.7}}}, "ground_state": {"method": "r²SCAN", "program": "dft", "energy_above_hull_meV_per_atom": 0, "magnetic_order": "none"}, "notes_on_the_results": {"notes": ["Relaxing moves H atoms by up to 1.0 Å, so the values are of a face that has rearranged, and may no longer end as it was cut.", "The lowest of the face's empty states lies only 1.09 eV under the vacuum level, and so may reach well outside the face.", "The cut breaks 10.3 Na–H (2.33 Å) and 8.2 Ba–H (3.03 Å) bonds per nm², besides 4.1 Ba–Pd (3.03 Å) contacts, for the two new faces together.", "Another cut of this face, which the learned potential puts about as low or lower, wasn't calculated to the end or failed a check."]}, "run_times": {"this_property": ["The learned potential PET-OMat, first guess at the structure, which DFT may not use (12 atoms): 11 s on 4 vCPUs (AMD EPYC).", "The learned potential PET-OMat, screening and relaxations of candidate slabs, 3 runs (at most 128 atoms): from 1.8 min (1 face) to 19 min (12 faces) on 16 vCPUs (AMD EPYC), summing to 25 min.", "r²SCAN relaxation in a fixed cell, 8 runs (cell with vacuum): from 10 s (24 atoms, 9 k-points, 5 steps) to 3.3 min (120 atoms, 4 k-points, 10 steps) on 16 vCPUs, summing to 7.5 min.", "r²SCAN single point, 10 runs: from 22 s (72 atoms, 2 k-points, cell with vacuum) to 5.2 min (60 atoms, 81 k-points, cell with vacuum) on 16 vCPUs (Intel Xeon), summing to 12 min.", "r²SCAN single point, 10 runs: from 8 s (12 atoms, 80 k-points) to 31 s (36 atoms, 16 k-points, cell with vacuum) on 4 vCPUs (Intel Xeon), summing to 2.6 min.", "r²SCAN single point with band energies, 4 runs (cell with vacuum): from 32 s (72 atoms, 8 k-points, bands at 14 k-points) to 3.8 min (120 atoms, 6 k-points, bands at 17 k-points) on 16 vCPUs, summing to 5.9 min.", "r²SCAN single point with band energies (12 atoms, 4×4×4 k-mesh, bands at 1 k-point): 4 s on 4 vCPUs (Intel Xeon).", "HSE06 single point with band energies (12 atoms, 4×4×4 k-mesh, bands at 4 k-points): 17 s on 16 vCPUs (Intel Xeon).", "HSE06 single point, 4 runs (cell with vacuum): from 10 s (24 atoms, 4 k-points) to 76 s (72 atoms, 2 k-points) on 16 vCPUs, summing to 3.1 min.", "Together these used 15 vCPU-hours.", "These runs were for 5 cuts of its faces together."]}}